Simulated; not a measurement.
{"formula": "Ca2PtCu3Al4", "space_group": "P-4m2", "property": "relaxed structure and formation energy", "method": {"name": "r²SCAN", "program": "dft", "known_error": "On alloys and other crystals with few anions or none in our tests, it missed measured formation enthalpies by 0.05 eV per atom and volumes by 1.5% on average. Its competing phases and elements may have used any of our builds. Put on one zero, their energies agreed within 0.13 meV per atom in nine of ten, but about one magnetic run in fifty ended in another state."}, "notes": ["A learned potential took the relaxation's first steps, and DFT finished it. No distortion of lower symmetry was looked for, except any that an order of spins or orbitals brings, so the crystal may be unstable against one.", "The values with spin–orbit coupling rest on a further run, with no atom moved. All the others leave it out.", "The hull is built from a list of measured and predicted phases of these elements, in the same method. Most of those were relaxed by a learned potential and then loosely by DFT, which in a few left the potential's cell as it was.", "In our tests the cohesive energies of 22 transition metals missed by 0.4 eV per atom on average, and a compound carries its elements' errors in proportion.", "The states at the Fermi level are averaged over about 0.1 eV.", "A label such as Cu1 counts that element's sites, in the structure's order.", "The formation energy is relative to fcc Ca, fcc Pt, fcc Cu and fcc Al.", "Our list of phases has no other structure of this formula, so none was compared."], "structure": {"cell": {"a": 4.156, "c": 10.404}, "sites": [["Ca", "2g", 0, 0.5, 0.251], ["Pt", "1a", 0, 0, 0], ["Cu", "1b", 0.5, 0.5, 0], ["Cu", "2g", 0, 0.5, 0.6343], ["Al", "1c", 0.5, 0.5, 0.5], ["Al", "1d", 0, 0, 0.5], ["Al", "2g", 0, 0.5, 0.872]], "relaxed_in": "r²SCAN", "before_relaxation": {"source": "a calculated one from the Alexandria database", "space_group": "P-4m2", "cell": {"a": 4.185, "c": 10.469}, "sites": [["Ca", "2g", 0, 0.5, 0.2522], ["Pt", "1a", 0, 0, 0], ["Cu", "1b", 0.5, 0.5, 0], ["Cu", "2g", 0, 0.5, 0.6343], ["Al", "1c", 0.5, 0.5, 0.5], ["Al", "1d", 0, 0, 0.5], ["Al", "2g", 0, 0.5, 0.8711]]}}, "values": {"formation_energy_eV_per_atom": -0.473, "energy_above_hull_meV_per_atom": 87, "cohesive_energy_eV_per_atom": 4.06, "band_gap_eV": 0.0, "states_at_fermi_level_per_eV_per_atom": 0.44, "unenhanced_sommerfeld_coefficient_mJ_per_K2_per_mol_of_atoms": 1.04, "density_g_per_cm3": 5.3, "volume_Å3_per_atom": 17.97, "magnetic_order": "none", "formation_energy_with_spin_orbit_eV_per_atom": -0.468, "band_gap_with_spin_orbit_eV": 0.0, "states_at_fermi_level_with_spin_orbit_per_eV_per_atom": 0.44, "dimensions_of_bonding": 3, "is_polar": false, "nearest_neighbours_Å": {"Cu–Al": 2.47, "Pt–Al": 2.47, "Ca–Cu": 3.17}, "neighbours": {"Ca": "6 Cu (4 at 3.17 and 2 at 3.34 Å), 8 Al (4 at 3.21 and 4 at 3.32 Å) and 2 Pt at 3.34 Å", "Pt": "4 Al at 2.47 Å, 4 Cu at 2.94 Å and 4 Ca at 3.34 Å [distorted cuboctahedron]", "Cu1": "4 Al at 2.47 Å, 4 Pt at 2.94 Å and 4 Ca at 3.34 Å [distorted cuboctahedron]", "Cu2": "5 Al (1 at 2.47 and 4 at 2.50 Å) and 4 Ca at 3.17 Å", "Al1 and Al2": "4 Cu at 2.50 Å, 4 Al at 2.94 Å and 4 Ca at 3.32 Å [distorted cuboctahedron]", "Al3": "2 Pt at 2.47 Å, 3 Cu at 2.47 Å and 4 Ca at 3.21 Å"}, "lowest_mixture_of_other_formulas": [{"formula": "CaPtAl2", "space_group": "Cmcm", "share_of_atoms": 0.4, "formation_energy_eV_per_atom": -0.933, "structure_is_by_analogy": true}, {"formula": "CaCu2Al", "space_group": "P6_3/mmc", "share_of_atoms": 0.3, "formation_energy_eV_per_atom": -0.279, "structure_is_from": "Alexandria"}, {"formula": "CaCu6Al5", "space_group": "Fddd", "share_of_atoms": 0.3, "formation_energy_eV_per_atom": -0.342, "structure_is_by_analogy": true}], "energy_above_that_mixture_meV_per_atom": 87}, "notes_on_the_results": {"notes": ["No lower state came from starting with parallel spins."]}, "run_times": {"relaxation_and_ground_state": ["The learned potential PET-MAD, first guess at the structure, which DFT may not use (10 atoms): 12 s on 4 vCPUs (Intel Xeon).", "r²SCAN single point, 5 runs (10 atoms): from 7 s (196 k-points, light settings) to 19 s (196 k-points, spin-polarised, light settings) on 4 vCPUs, summing to 65 s.", "r²SCAN relaxation (10 atoms, 200 k-points, 6 steps): 27 s on 4 vCPUs (AMD EPYC).", "r²SCAN relaxation (10 atoms, 486 k-points, 5 steps): 19 s on 16 vCPUs (Intel Xeon).", "r²SCAN single point with band energies (10 atoms, 256 k-points, bands at 126 k-points): 13 s on 16 vCPUs (AMD EPYC).", "r²SCAN single point with density of states (10 atoms, 147 k-points, 1,176-point k-mesh for the density of states): 20 s on 4 vCPUs (Intel Xeon).", "r²SCAN+SOC single point with density of states (10 atoms, 147 k-points, 1,176-point k-mesh for the density of states): 37 s on 16 vCPUs (Intel Xeon).", "Together these used 27 vCPU-minutes."]}}